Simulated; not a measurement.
{"formula": "La2CoAu", "space_group": "Amm2", "property": "orbital make-up of the electronic states", "method": {"name": "r²SCAN, with Löwdin's projections of the states", "program": "our DFT code", "known_error": "In our tests on 61 crystals, our DFT code and VASP agreed within 0.05 eV on a centre and 1 point on a share nine times in ten, but another choice of orbitals often changes a share by 10 to 60% of itself, and typically moves a centre by 0.1 eV, or by 0.3 for an early metal's d and 0.7 for a metal's p."}, "notes": ["Our DFT code projects the states on free atoms' orbitals, made orthogonal by Löwdin's method, and our own script averages over energy, so counts and shares are approximate.", "A shell's centre is the mean energy of the middle 80% of its filled states, over all its element's atoms, and its marks are the means around their 10% and 90% points. Its count includes its share of the bonds, so a formally empty shell has one too.", "Energies are from the Fermi level, and states are counted down to −12 eV, or −17 for La 5d. A shell may have gaps between its marks, so its centre is a mean and needn't be a level. Weight in a distant band can pull a mark far out, and the centre too.", "Densities of states are of both spins, and are converged to about 5%, except beside narrow peaks and in dips. Those at the Fermi level are averaged over about 0.1 eV, so beside a steep edge they take in its tail.", "The rest of the states lies in shells that aren't named, such as most elements' outer s, or in no orbital, as between the atoms. Most metals' empty p shells aren't projected on, so their neighbours' counts and shares take in part of that weight.", "The d shell of La is wide enough to take in part of the neighbours' states, so its weight in the filled states and at the Fermi level can be too high.", "The f shell of La is empty in the free atom, so its count is mixed in from other states, and its weight in the filled states and at the Fermi level depends much on the projection.", "These states are calculated without spin–orbit coupling, which would split Au 5d.", "The remaining notes are on the crystal's structure and ground state.", "r²SCAN puts the magnetic metals Cr, Fe and Co too low in energy beside many of their compounds, so one that has been made can seem unstable, most of all where that element is among its competing phases."], "structure": {"cell": {"a": 4.554, "b": 4.21, "c": 10.402}, "sites": [["La", "2a", 0, 0, 0], ["La", "2b", 0.5, 0, 0.3022], ["Co", "2a", 0, 0, 0.7823], ["Au", "2b", 0.5, 0, 0.5954]], "relaxed_in": "r²SCAN", "starting_structure": "a calculated one from the Alexandria database"}, "values": {"filled_shells": {"La 5d": {"electrons_per_atom": 2.3, "centre_eV": -2.01, "lower_mark_eV": -5.1, "upper_mark_eV": -0.3}, "La 4f": {"electrons_per_atom": 0.2, "centre_eV": -1.64, "lower_mark_eV": -4.5, "upper_mark_eV": -0.4}, "Co 3d": {"electrons_per_atom": 8.0, "centre_eV": -1.5, "lower_mark_eV": -2.1, "upper_mark_eV": -0.8}, "Au 5d": {"electrons_per_atom": 9.5, "centre_eV": -5.14, "lower_mark_eV": -5.4, "upper_mark_eV": -4.8}}, "states_at_the_fermi_level_per_eV_per_atom": 0.63, "mean_states_per_eV_per_atom_in_ranges_from_the_fermi_level": {"−1.5 to 0 eV": 1.05, "−0.3 to 0 eV": 0.7, "0 to 0.3 eV": 0.7, "0 to 1.5 eV": 0.94}, "shares_at_the_fermi_level_percent": {"La 5d": 57, "Co 3d": 14, "La 4f": 5, "Au 5d": 1, "the rest": 23}, "states_at_the_fermi_level_per_eV_per_atom_of_its_element": {"La 5d": 0.72, "La 4f": 0.065, "Co 3d": 0.36, "Au 5d": 0.037}}, "ground_state": {"method": "r²SCAN", "program": "our DFT code", "energy_above_hull_meV_per_atom": 151, "magnetic_order": "none"}, "notes_on_the_results": {"notes": ["Within 1.5 eV of the Fermi level the density of states, per eV and atom and averaged over about 0.1 eV, is highest (1.85) at −1.10 eV. It stays above half of that from −2.12 to −0.83 eV, which reaches beyond those 1.5 eV. Within 1.5 eV of the Fermi level it is lowest (0.52) at −0.65 eV."]}, "run_times": {"this_property": ["Our DFT code, r²SCAN single point with density of states (4 atoms, 648 k-points, 4,335-point k-mesh for the density of states): 38 s on 16 vCPUs (Intel Xeon)."]}}